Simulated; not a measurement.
{"material": "amorphous SiO₂/largely crystalline HfO₂ with an oxide layer of 75% Th and 25% Sr", "family": "dipole layers between amorphous silica and largely crystalline hafnia", "design": {"dopant": "Sr", "codopant": "Th", "share": 75}, "added_cations_1e14_per_cm2": {"Sr": 1.81, "Th": 5.44}, "method": "Learned potentials made this structure. NEP89 quenched the two films, and PET-MAD relaxed them, and then, with every mass set to 25 u, melted the middle of the stack at 5000 K, held it at 3200 K for 4.5 ps, cooled it to 1400 K in 9 ps and then to 100 K, and relaxed it. r²SCAN at 500 eV (PAW, Γ point, dipole correction) then relaxed it for up to 12 steps, towards 0.12 eV/Å. Atoms tagged 0 stayed where the potentials put them, and those tagged 2 moved as one body. The undoped stacks' and crystalline oxides' values were calculated beforehand in the DFT code, with the same PAW files. A threshold shift is the vacuum step of a blank, which is the same stack with a layer of HfO₂, less this stack's.", "check_against_measurements": "This method missed its check: for six elements, differences between mean shifts were 0.32 V off, where 0.25 was allowed and predicting no change gives 0.44. That supports a large change's direction, and not its size. The other quantities are unchecked. Measured with Sr alone, in other stacks: the most negative of five caps of unknown dose (Kirsch et al., Applied Physics Letters, 2008), whose shifts were 0.25 to 0.6 V in size (Sivasubramani et al., VLSI Symposium 2007). No measured shift was compared for Th.", "limits": "There is no silicon channel, gate metal or fixed charge, and the layer was put at the interface by hand. The potentials have no explicit long-range electrostatics. PET-MAD's energies favour large dipoles more than r²SCAN's do, so it probably exaggerates differences between layers. The slab's free faces can set its gap. The melt's height is fixed by an assumed volume for each oxide, which the added thickness mostly repeats.", "note": "This is one small glass. Its step scatters from glass to glass by 0.6 to 1.2 V, depending on the layer, so only the mean of many is a prediction. A state's shares are as the DFT code divides it among the atoms, and another division would give other shares.", "zero_of_the_shifts": "The blank only adds HfO₂ to HfO₂, which should shift nothing, yet its vacuum step lies 0.26 ± 0.05 V from that of the stack with no layer, for an unknown cause. So the zero of these shifts is unsure by about that much, and those from the blank were mostly more negative than the measured ones.", "threshold_shift_of_all_cells_V": {"mean": -0.555, "standard_error": 0.072, "cells": 128, "mean_from_the_stack_with_no_layer": -0.291}, "r2SCAN": {"vacuum_step_hafnia_less_silica_eV": -0.842, "slab_gap_eV": 3.959, "highest_filled_state_shares": {"Si": 0.03, "O": 0.95, "Hf": 0.01, "Th": 0.0, "Sr": 0.01}, "lowest_empty_state_shares": {"Si": 0.0, "O": 0.41, "Hf": 0.55, "Th": 0.04, "Sr": 0.0}, "threshold_shift_V": -0.701, "largest_force_left_eV_per_angstrom": 0.081, "dopants": {"Sr": {"effective_coordination_number": 4.31, "oxygen_bond_angstrom": 2.52, "share_of_its_oxygens_on_Si": 0.44, "share_of_its_oxygens_on_Hf": 0.78}, "Th": {"effective_coordination_number": 5.8, "oxygen_bond_angstrom": 2.325, "share_of_its_oxygens_on_Si": 0.38, "share_of_its_oxygens_on_Hf": 0.73}}, "Si_O_Si_bridges": 40, "oxygens_on_one_Si": 16, "O_O_bonds": 0}, "structure_from_the_learned_potentials": {"cell_angstrom": [10.5, 10.5, 30.0], "elements": "Si O Si Si Si O O O O Si O O Si O O O O O Si O O Si O O Si Si O Si O Si O O O O Si O O Si O Si O O O Si Si O Si Si Si O Si O O O Si O O O O O O O O Si O O O O O Si O O Hf O Hf O O O O O O Hf O O O Hf Hf O Hf O O Hf Hf Hf O O Hf O Hf O O Hf Hf Hf O Hf O O O Hf O O Hf Hf Hf O O O O O O Hf O O Hf O O O O O O O O O O Hf O O Hf Hf O O O O Th O O O O O O O Sr O Th O Sr O Th O Th O Th Th O O", "tags": "0000100111000100000111001101100111011011100001101100001110011011110010002212121222122121222221112111211221222211221221211221112222211111121111111111111111111111111111", "positions_angstrom": [[8.664, 9.329, 6.479], [10.185, 8.838, 6.418], [7.684, 6.596, 6.332], [7.259, 2.282, 8.758], [7.757, 9.935, 15.982], [2.057, 10.131, 6.4], [5.978, 1.662, 7.964], [2.397, 5.674, 11.359], [4.312, 6.981, 15.301], [2.832, 2.353, 9.34], [9.453, 3.037, 5.485], [3.985, 9.291, 7.875], [4.941, 5.082, 6.505], [10.124, 10.256, 10.068], [10.035, 4.465, 7.734], [1.264, 8.725, 8.464], [8.048, 9.364, 7.999], [1.68, 3.224, 8.531], [7.469, 8.053, 8.798], [8.943, 9.123, 19.784], [3.691, 7.365, 9.933], [0.242, 6.699, 16.684], [6.226, 5.941, 5.989], [8.746, 0.332, 5.869], [5.271, 4.378, 9.421], [3.882, 6.331, 11.168], [8.416, 2.32, 7.642], [8.954, 0.61, 10.912], [4.146, 3.238, 9.525], [5.539, 1.998, 6.418], [4.389, 0.881, 6.148], [0.302, 5.976, 12.788], [0.433, 7.646, 10.746], [7.831, 1.257, 9.905], [3.386, 0.126, 7.189], [2.808, 1.603, 10.812], [0.336, 5.054, 10.109], [2.026, 5.938, 6.353], [2.027, 8.055, 13.961], [3.289, 0.024, 11.127], [6.743, 3.696, 9.372], [6.88, 1.986, 5.496], [7.811, 8.13, 5.731], [4.512, 8.522, 9.176], [0.859, 4.606, 8.648], [9.065, 3.429, 14.194], [8.404, 2.862, 12.737], [1.22, 8.806, 6.842], [0.806, 6.115, 11.245], [5.045, 5.267, 10.752], [9.922, 4.499, 6.105], [8.8, 5.603, 5.71], [1.813, 5.718, 7.953], [5.887, 7.891, 8.658], [7.723, 8.478, 11.905], [9.094, 9.922, 15.078], [4.481, 9.792, 10.259], [4.932, 5.23, 8.109], [3.539, 5.602, 5.887], [1.964, 9.624, 10.926], [4.436, 1.685, 15.404], [0.9, 5.006, 5.589], [4.16, 6.786, 12.669], [0.772, 9.07, 9.987], [7.884, 8.001, 10.342], [6.234, 8.535, 12.425], [4.967, 3.49, 6.194], [1.839, 7.519, 6.099], [9.788, 6.513, 15.341], [8.409, 1.913, 6.071], [7.998, 6.759, 7.946], [3.024, 1.074, 8.433], [6.218, 5.286, 22.989], [7.33, 3.536, 22.698], [10.191, 0.047, 20.357], [10.051, 0.033, 22.501], [2.872, 3.627, 17.933], [7.661, 1.786, 24.512], [4.199, 4.423, 15.546], [4.852, 1.783, 24.465], [10.05, 3.528, 22.497], [3.554, 0.033, 24.088], [1.285, 1.878, 16.725], [2.082, 0.032, 22.696], [7.332, 0.038, 22.699], [1.764, 5.159, 18.744], [0.966, 1.783, 22.978], [5.811, 5.278, 20.877], [0.968, 8.783, 22.98], [2.41, 8.784, 24.51], [2.409, 1.786, 24.504], [8.806, 3.533, 24.086], [0.968, 5.282, 22.979], [4.69, 3.486, 20.34], [0.954, 0.097, 18.78], [10.444, 6.541, 18.3], [6.219, 8.787, 22.987], [0.898, 1.78, 20.854], [9.978, 7.156, 20.316], [0.563, 5.404, 20.652], [4.802, 0.036, 22.505], [7.164, 8.599, 19.02], [8.764, 5.438, 13.624], [8.805, 0.035, 24.088], [7.663, 5.284, 24.515], [4.81, 0.199, 20.303], [10.104, 1.784, 24.457], [4.852, 5.284, 24.463], [2.08, 7.033, 22.697], [6.216, 1.786, 22.988], [6.977, 2.2, 12.905], [5.568, 3.946, 18.635], [3.555, 7.032, 24.089], [3.552, 3.533, 24.088], [9.884, 3.24, 20.419], [10.049, 7.032, 22.497], [4.852, 8.783, 24.46], [5.976, 8.854, 20.809], [2.409, 5.283, 24.509], [9.019, 1.556, 19.831], [0.444, 3.484, 18.741], [8.808, 7.033, 24.088], [7.662, 8.789, 24.514], [3.461, 1.845, 20.202], [2.889, 2.812, 15.994], [2.256, 3.541, 14.261], [4.801, 7.033, 22.504], [10.104, 5.281, 24.454], [4.801, 3.533, 22.505], [2.081, 3.535, 22.692], [10.104, 8.778, 24.456], [5.865, 6.966, 18.526], [3.458, 9.218, 19.86], [0.717, 8.673, 20.863], [0.708, 8.246, 16.423], [1.928, 1.912, 18.78], [3.192, 4.948, 20.21], [7.33, 7.037, 22.704], [5.232, 0.417, 16.719], [7.115, 5.178, 19.15], [2.683, 6.985, 18.555], [8.066, 6.876, 19.849], [7.749, 4.804, 17.276], [7.384, 0.908, 16.6], [4.255, 7.055, 20.248], [8.431, 9.956, 11.943], [3.945, 9.463, 16.187], [5.878, 10.233, 18.623], [5.932, 1.835, 20.88], [8.299, 4.263, 20.312], [3.784, 0.081, 12.655], [1.433, 5.578, 16.516], [4.722, 2.371, 13.083], [8.359, 4.36, 12.033], [10.44, 8.485, 14.098], [8.659, 7.531, 12.87], [9.254, 2.637, 16.578], [3.536, 0.845, 17.887], [5.872, 5.619, 16.256], [6.305, 9.676, 15.23], [2.424, 9.166, 17.788], [7.825, 8.773, 17.131], [2.628, 5.737, 14.327], [4.583, 8.758, 13.922], [9.433, 1.839, 11.873], [7.007, 5.707, 14.428]]}, "structure_after_r2SCAN": {"cell_angstrom": [10.5, 10.5, 30.0], "elements": "Si O Si Si Si O O O O Si O O Si O O O O O Si O O Si O O Si Si O Si O Si O O O O Si O O Si O Si O O O Si Si O Si Si Si O Si O O O Si O O O O O O O O Si O O O O O Si O O Hf O Hf O O O O O O Hf O O O Hf Hf O Hf O O Hf Hf Hf O O Hf O Hf O O Hf Hf Hf O Hf O O O Hf O O Hf Hf Hf O O O O O O Hf O O Hf O O O O O O O O O O Hf O O Hf Hf O O O O Th O O O O O O O Sr O Th O Sr O Th O Th O Th Th O O", "tags": "0000100111000100000111001101100111011011100001101100001110011011110010002212121222122121222221112111211221222211221221211221112222211111121111111111111111111111111111", "positions_angstrom": [[8.664, 9.329, 6.479], [10.185, 8.838, 6.418], [7.684, 6.596, 6.332], [7.259, 2.282, 8.758], [7.906, 10.079, 15.726], [2.057, 10.131, 6.4], [5.978, 1.662, 7.964], [2.414, 5.696, 11.326], [4.33, 7.106, 15.208], [2.827, 2.359, 9.327], [9.453, 3.037, 5.485], [3.985, 9.291, 7.875], [4.941, 5.082, 6.505], [10.142, 10.293, 10.005], [10.035, 4.465, 7.734], [1.264, 8.725, 8.464], [8.048, 9.364, 7.999], [1.68, 3.224, 8.531], [7.469, 8.053, 8.798], [9.004, 9.32, 19.58], [3.691, 7.35, 9.898], [0.256, 6.854, 16.468], [6.226, 5.941, 5.989], [8.746, 0.332, 5.869], [5.281, 4.358, 9.4], [3.907, 6.32, 11.127], [8.416, 2.32, 7.642], [8.99, 0.658, 10.868], [4.171, 3.205, 9.509], [5.539, 1.998, 6.418], [4.389, 0.881, 6.148], [0.34, 6.029, 12.752], [0.439, 7.67, 10.732], [7.82, 1.24, 9.879], [3.386, 0.126, 7.189], [2.762, 1.626, 10.79], [0.341, 5.07, 10.098], [2.026, 5.938, 6.353], [2.132, 8.124, 13.73], [3.261, 0.059, 11.109], [6.759, 3.704, 9.348], [6.88, 1.986, 5.496], [7.811, 8.13, 5.731], [4.512, 8.522, 9.176], [0.859, 4.606, 8.648], [9.088, 3.507, 14.052], [8.464, 2.974, 12.577], [1.22, 8.806, 6.842], [0.823, 6.137, 11.216], [5.049, 5.228, 10.735], [9.922, 4.499, 6.105], [8.8, 5.603, 5.71], [1.813, 5.718, 7.953], [5.887, 7.891, 8.658], [7.762, 8.534, 11.832], [9.242, 10.066, 14.829], [4.438, 9.799, 10.246], [4.932, 5.23, 8.109], [3.539, 5.602, 5.887], [1.938, 9.649, 10.936], [4.754, 1.941, 15.116], [0.9, 5.006, 5.589], [4.254, 6.77, 12.604], [0.766, 9.095, 9.969], [7.975, 8.012, 10.297], [6.245, 8.621, 12.22], [4.967, 3.49, 6.194], [1.839, 7.519, 6.099], [9.774, 6.658, 15.174], [8.409, 1.913, 6.071], [7.998, 6.759, 7.946], [3.024, 1.074, 8.433], [6.313, 5.464, 22.702], [7.425, 3.714, 22.412], [10.299, 0.218, 20.059], [10.146, 0.212, 22.214], [2.947, 3.787, 17.764], [7.756, 1.965, 24.226], [4.149, 4.605, 15.577], [4.947, 1.961, 24.178], [10.145, 3.707, 22.21], [3.649, 0.211, 23.801], [1.331, 2.1, 16.455], [2.177, 0.21, 22.409], [7.427, 0.216, 22.412], [1.84, 5.337, 18.499], [1.062, 1.961, 22.691], [5.893, 5.454, 20.599], [1.063, 8.961, 22.693], [2.505, 8.962, 24.223], [2.504, 1.964, 24.217], [8.901, 3.711, 23.799], [1.063, 5.46, 22.692], [4.749, 3.663, 20.027], [1.052, 0.234, 18.474], [10.511, 6.752, 18.086], [6.314, 8.965, 22.7], [1.004, 1.958, 20.561], [10.061, 7.343, 20.071], [0.675, 5.591, 20.393], [4.897, 0.214, 22.218], [7.26, 8.797, 18.747], [8.767, 5.533, 13.529], [8.9, 0.214, 23.8], [7.758, 5.462, 24.228], [4.941, 0.375, 20.053], [10.199, 1.962, 24.17], [4.948, 5.463, 24.176], [2.175, 7.211, 22.41], [6.311, 1.964, 22.701], [7.029, 2.317, 12.651], [5.659, 4.185, 18.35], [3.65, 7.21, 23.802], [3.647, 3.711, 23.801], [9.983, 3.411, 20.139], [10.144, 7.21, 22.21], [4.947, 8.961, 24.173], [6.063, 9.031, 20.532], [2.504, 5.461, 24.222], [9.149, 1.744, 19.49], [0.509, 3.685, 18.462], [8.903, 7.212, 23.801], [7.757, 8.968, 24.227], [3.587, 1.965, 19.841], [3.092, 2.859, 15.815], [2.553, 3.549, 13.993], [4.896, 7.212, 22.217], [10.199, 5.46, 24.167], [4.896, 3.712, 22.218], [2.176, 3.713, 22.405], [10.199, 8.957, 24.169], [5.961, 7.163, 18.259], [3.58, 9.428, 19.494], [0.826, 8.854, 20.577], [0.806, 8.365, 16.154], [1.983, 2.084, 18.477], [3.287, 5.158, 19.972], [7.425, 7.215, 22.417], [5.407, 0.61, 16.406], [7.256, 5.371, 18.959], [2.788, 7.158, 18.268], [8.151, 7.09, 19.589], [7.892, 5.014, 17.096], [7.531, 1.052, 16.333], [4.339, 7.237, 19.978], [8.518, 9.99, 11.905], [4.056, 9.683, 15.887], [5.967, 10.441, 18.341], [6.028, 2.034, 20.587], [8.438, 4.5, 20.14], [3.781, 0.178, 12.616], [1.421, 5.7, 16.308], [4.746, 2.522, 12.785], [8.465, 4.474, 11.886], [10.544, 8.6, 13.835], [8.666, 7.582, 12.796], [9.371, 2.789, 16.414], [3.585, 1.163, 17.389], [5.915, 5.747, 16.142], [6.45, 9.784, 14.997], [2.53, 9.322, 17.462], [7.993, 8.948, 16.9], [2.687, 5.786, 14.225], [4.632, 8.82, 13.781], [9.508, 1.915, 11.756], [6.988, 5.741, 14.264]]}, "run_times": ["melt and quench of 2 cells with the learned potential PET-MAD, 64 runs (166 atoms): 2,112 to 5,669 s each on 4 vCPUs (AMD EPYC, Intel Xeon).", "r²SCAN relaxation, 128 runs (166 atoms): 172 to 1,540 s each on 16 vCPUs (AMD EPYC, Intel Xeon).", "HSE06 single point, 4 runs (166 atoms): 456 to 964 s each on 16 vCPUs (AMD EPYC, Intel Xeon)."]}